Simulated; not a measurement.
{"material": "amorphous Pb₄₀Te₆₀ oxide", "nominal_atomic_percent": {"O": 61.54, "Pb": 15.38, "Te": 23.08}, "how_its_cells_were_made": "The learned potential PET-MAD-S 1.6 cooled 6 melts of about 100 atoms (starting temperature 3300 to 3700 K) at 73 to 81 K/ps, with its pressure corrected to DFT's, to 45% of their starting temperature, and then to 300 K in a few ps. VASP, in r²SCAN+rVV10 without spin, then relaxed each glass's atoms and volume at 0 K. Springs kept the hot anions from pairing. So fast a quench leaves more disorder than a real glass has, and the composition may really crystallise or unmix.", "cell": "Number 2 of 6. One cell's values scatter about the glass's.", "atoms_in_the_cell": {"O": 62, "Pb": 16, "Te": 23}, "structure": {"method": "A learned potential's quench, last relaxed in r²SCAN+rVV10 by our DFT code.", "cubic_cell_side_angstrom": 12.084, "positions_angstrom": {"O": [[9.91, 7.1, 10.06], [8.06, 10.48, 1.71], [7.18, 7.17, 10.27], [4.01, 8.34, 8.08], [2.8, 10.99, 11.24], [6.72, 10.01, 4.21], [10.13, 0.41, 1.19], [10.93, 8.24, 7.48], [1.24, 2.65, 7.58], [3.3, 0.96, 6.27], [6.49, 7.26, 4.39], [11.63, 2.39, 11.5], [5.0, 11.71, 0.78], [3.98, 5.33, 11.88], [0.12, 9.37, 10.24], [5.44, 4.29, 9.56], [6.56, 4.15, 12.04], [11.7, 5.0, 3.44], [3.99, 11.9, 3.78], [11.19, 0.46, 4.34], [8.57, 7.0, 0.48], [2.28, 6.04, 4.31], [1.14, 3.84, 10.07], [2.34, 2.83, 0.24], [0.4, 2.88, 4.71], [2.29, 0.24, 1.41], [5.78, 8.58, 1.97], [4.29, 6.14, 2.52], [12.08, 7.07, 11.79], [9.77, 4.92, 5.82], [7.59, 2.11, 1.67], [0.98, 0.94, 9.57], [2.52, 10.49, 5.65], [11.51, 7.34, 4.81], [10.49, 12.05, 10.01], [3.48, 11.05, 8.6], [7.67, 2.9, 5.97], [9.59, 10.9, 7.78], [11.19, 4.8, 8.24], [5.95, 6.64, 7.19], [10.22, 4.29, 1.39], [9.05, 9.75, 10.18], [1.8, 8.84, 3.55], [4.85, 2.99, 1.38], [8.75, 7.53, 5.65], [10.81, 1.71, 6.77], [0.39, 2.78, 1.9], [8.49, 5.66, 8.14], [7.87, 12.07, 11.07], [0.16, 9.81, 5.52], [5.89, 2.69, 3.72], [3.39, 5.86, 6.76], [3.44, 7.9, 0.56], [8.58, 5.63, 3.44], [0.78, 9.36, 0.99], [5.03, 9.61, 10.49], [5.97, 0.73, 5.49], [7.02, 10.92, 8.82], [5.71, 2.04, 7.82], [10.56, 10.11, 2.75], [8.45, 1.15, 8.56], [4.02, 8.07, 5.07]], "Pb": [[0.6, 10.89, 3.15], [11.81, 10.83, 8.46], [5.97, 8.87, 6.34], [8.99, 1.92, 11.91], [12.01, 6.79, 9.22], [3.11, 1.45, 8.49], [0.25, 0.18, 11.68], [6.13, 0.1, 2.82], [0.4, 5.2, 5.58], [1.66, 7.2, 1.87], [5.59, 11.99, 10.24], [2.77, 2.22, 2.45], [8.8, 0.62, 6.32], [8.55, 8.16, 8.42], [10.25, 6.51, 2.22], [7.33, 9.33, 11.68]], "Te": [[0.74, 3.75, 12.08], [1.87, 8.73, 5.42], [9.36, 11.52, 2.61], [6.85, 2.85, 9.16], [4.93, 6.86, 0.9], [8.73, 11.5, 9.42], [4.07, 6.18, 4.75], [3.31, 9.59, 9.75], [6.53, 3.6, 2.09], [4.44, 6.46, 8.24], [3.36, 10.83, 0.98], [8.52, 6.07, 10.94], [4.22, 11.57, 5.61], [10.96, 3.36, 2.9], [0.05, 2.58, 9.05], [9.5, 4.21, 7.6], [10.58, 8.7, 5.65], [5.85, 2.61, 5.78], [4.8, 3.68, 11.4], [8.01, 5.84, 5.2], [7.25, 8.57, 3.15], [0.19, 1.27, 5.66], [11.46, 8.84, 11.89]]}}, "density": {"method": "The volume that VASP's r²SCAN+rVV10 gave after the learned potential's quench.", "known_error": "It was 4% from the measured density (root mean square) in 45 oxide glasses and dense films.", "g_per_cm3": 6.81}, "thermal_conductivity": {"method": "Calculated by the harmonic theory of Allen and Feldman, in r²SCAN+rVV10 without spin, by our plane-wave PAW DFT code. That relaxed the cell's atoms again at its volume, to 0.003 eV/Å, and found its force constants by perturbation theory, at 500 eV and Γ. They were interpolated to 4×4×4 wavevectors, with the long-ranged forces of the Born charges. A mode's diffusivity sums its couplings to the others by the heat flux, and we gave that sum's delta function a Gaussian's standard deviation of 0.73 meV, which is four spacings of the lower half of the modes. The modes have Bose–Einstein statistics, and the structure is frozen at every temperature. Anharmonicity, the long free paths of sound waves, any electrons' heat and a film's interfaces are left out.", "known_error": "It usually reads low, and it failed its check on films. For about 55 bulk oxide glasses at room temperature, it gave a median 0.8 of the measured value, and 0.65 to 1.1 for eight in ten. About a quarter of those were measured as diffusivities, which we multiplied by our own heat capacities. For 19 oxide and nitride films the median was 0.8 too, but that range was 0.5 to 1.6, and it predicted the changes between one laboratory's films no better than assuming none. In–Zn and In–Ga–Zn oxides read 0.45 to 0.75, and no oxide of Hf or Zr could be checked. Other temperatures are nearly unchecked, and the cold values can be much lower still, as Si₃N₄'s was at 100 K.", "at_300_k_w_per_m_k": 0.373, "along_x_y_and_z_at_300_k_w_per_m_k": [0.365, 0.306, 0.447], "by_temperature_w_per_m_k": {"100 K": 0.232, "150 K": 0.287, "200 K": 0.326, "250 K": 0.353, "300 K": 0.373, "400 K": 0.397, "500 K": 0.411, "600 K": 0.419}}, "dielectric_response": {"method": "Perturbation theory in r²SCAN+rVV10 by our DFT code, on a shifted 2×2×2 mesh, with the ions' part from the harmonic modes at Γ. One soft mode can dominate that part in a cell.", "known_error": "These weren't themselves checked against measurements. In 356 oxide cells both constants were a median 2% above those of a method in VASP, whose static constant erred by about 25% against measured oxides. That one was 1.6 to 1.8 times too high for five of nine films with much La or Zr, and only 0.4 to 0.6 of the four highest measured constants, those of Nb₂O₅, SrTa₂O₆, LaLuO₃ and a bismuth borate.", "electronic_dielectric_constant": 4.72, "static_dielectric_constant": 24.1, "mean_born_charges_e": {"O": -2.25, "Pb": 3.21, "Te": 3.82}}, "run_times": ["r²SCAN+rVV10 relaxation, perturbation theory with a field and Allen–Feldman sums in our DFT code (101 atoms): 962 s on 16 vCPUs (AMD EPYC)."]}